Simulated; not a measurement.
{"formula": "Li2Cu2TeO6", "space_group": "C2/m", "property": "altermagnetism and spin splitting", "method": {"name": "r²SCAN+U (U = 3 eV on Cu)", "program": "dft", "known_error": "Its classing of a given order agreed with a second analysis for all 137 antiferromagnets in our tests, so it is as sure as the calculated order and structure."}, "notes": ["The values leave out spin–orbit coupling.", "The remaining notes are on the crystal's structure and ground state.", "In our tests on ten oxides and oxychlorides of divalent Cu, the gap in r²SCAN with a U missed measured ones by 0.4 eV on average, and was from 1.0 too narrow to 0.4 too wide.", "r²SCAN+U can choose the wrong magnetic order, or give one to a crystal that really has none."], "values": {"is_altermagnet": false, "largest_spin_moment_within_a_sphere_μB": 0.68}, "structure": {"cell": {"a": 5.658, "b": 8.601, "c": 5.343, "beta": 115.42}, "sites": [["Li", "4g", 0, 0.1987, 0], ["Cu", "4h", 0, 0.3365, 0.5], ["Te", "2c", 0, 0, 0.5], ["O", "4i", 0.2366, 0, 0.3179], ["O", "8j", 0.1956, 0.1656, 0.7438]], "relaxed_in": "r²SCAN+U (U = 3 eV on Cu)", "starting_structure": "a calculated one from the Materials Project"}, "ground_state": {"method": "r²SCAN+U", "program": "dft", "energy_above_hull_meV_per_atom": 0, "magnetic_order": "antiferromagnetic"}, "notes_on_the_results": {"notes": ["In the calculated order, spins are parallel out to 2.81 Å, and opposed in half of the Cu–Cu pairs at 3.20 Å. The real crystal's pattern can be another.", "It isn't an altermagnet, since a translation takes one spin's atoms to the other's, which makes the two spins' bands the same at every k-point. None of the orders that were searched is one."]}}